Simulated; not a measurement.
{"formula": "Sr2LaPt4Sn3", "space_group": "P-4m2", "property": "optical response and colour of a metal", "method": {"name": "r²SCAN", "program": "dft", "known_error": "In our tests on 21 metals, its reflectance near 633 nm missed the measured one by 4 percentage points in the median, but by 19 to 28 in copper, TiN and AuAl₂, and in an earlier test by 38 in VN."}, "notes": ["The spectrum is that of independent particles, without local fields or spin–orbit coupling. The free electrons' damping isn't calculated, but taken as 0.1 eV. The transitions between bands are smeared by 0.1 eV, and their lifetimes, which would smooth peaks and dips, are left out.", "A reflectance is a flat surface's at normal incidence, and the colour is that of its mirror reflection in daylight. They and ε are means over polarisations. The film is free-standing and has that mean ε, and the sunlight is AM1.5G. The sphere is far smaller than the wavelength, and a value for a range is a mean over photon energy. The dip is the lowest clear local minimum from 390 to 750 nm, and its place is only rough.", "r²SCAN misplaces the f levels of La, so the transitions from or to them are unreliable.", "The lowest plasmon is taken as the first energy at which ε₁ rises through zero with an ε₂ under 2, or under 5 if that zero is sharp. The strongest peak of energy loss can lie far higher. Over 8 eV ε₁ often grazes zero, so the plasmon can be many eV wide, and another zero could have counted. Its energy hasn't been tested against measurement."], "structure": {"cell": {"a": 4.752, "c": 10.988}, "sites": [["Sr", "2g", 0, 0.5, 0.2792], ["La", "1a", 0, 0, 0], ["Pt", "1c", 0.5, 0.5, 0.5], ["Pt", "1d", 0, 0, 0.5], ["Pt", "2g", 0, 0.5, 0.8544], ["Sn", "1b", 0.5, 0.5, 0], ["Sn", "2g", 0, 0.5, 0.6158]], "relaxed_in": "r²SCAN", "starting_structure": "a calculated one from the Alexandria database"}, "values": {"unscreened_plasma_energy_of_free_electrons_eV": 3.26, "least_unscreened_plasma_energy_over_polarisations_eV": 2.29, "polarisation_of_plasmon_and_onset": "across c", "lowest_plasmon_eV": 12.34, "interband_onset_eV": null, "reflectance_percent": {"450 nm": 44, "550 nm": 49, "633 nm": 55, "650 nm": 55}, "permittivity_at_633_nm": {"ε1": -4.5, "ε2": 14}, "dip_in_reflectance": {"wavelength_nm": 410, "reflectance_percent": 34}, "interband_ε2": {"0.5 eV": 57, "0.75 eV": 39, "1 eV": 24, "1.25 eV": 22, "1.5 eV": 22, "2 eV": 13, "3 eV": 7.4, "5 eV": 7.2}, "plasmonic_quality_−ε1/ε2_at_633_nm": 0.33, "colour_CIELAB": {"L*": 76, "a*": 2, "b*": 7, "C*": 7}, "sunlight_absorbed_by_an_opaque_piece_percent": 46, "daylight_through_a_10_nm_film_percent": 37, "width_of_hyperbolic_range_eV": 0.0, "absorption_of_a_small_sphere_in_water_um2_per_um3": {"400 to 700 nm": 23, "700 to 1350 nm": 7.4}, "mean_interband_ε2_from_800_to_2500_nm": 30}, "ground_state": {"method": "r²SCAN", "program": "dft", "energy_above_hull_meV_per_atom": 75, "magnetic_order": "none"}, "notes_on_the_results": {"notes": ["The free electrons' plasma energy is 3.26 eV (3.7 across c and 2.3 along c). The plasmon is given for light polarised across c, where the crystal conducts best. That polarisation's ε₁ first rises through zero at 1.37 eV, but with an ε₂ of 12 that is too damped to count as a plasmon. The lowest zero that is sharp, or has little loss, is the plasmon at 12.34 eV.", "For light polarised across c, the ε₂ of the transitions between bands is already over 1 at 0.3 eV, the lowest energy that is looked at, so no onset is given. A clear window, in which it stays under 1 just above the plasmon, is looked for only where the plasmon lies under 5 eV.", "At 633 nm, by axis, ε is 1.8 + 13i across c and −17 + 15i along c. Depending on the polarisation, it reflects 45% across c and 75% along c, a contrast of 31 points by the unrounded values.", "Between 0.5 and 5 eV, a small sphere of it in water absorbs with its most prominent peak at 2.87 eV, where its cross-section for each volume is 37 μm² per μm³ and ε is −2.5 + 5.4i for the polarisation that absorbs most. By 5 eV that cross-section has risen further, to 61. The sphere's plasmon needs ε₁ near −3.5 and a small ε₂.", "From 1.37 eV to 2.54 eV, ε₁ is negative for one polarisation and positive for another, and that is the widest of several such stretches. But to count as hyperbolic it has to be larger in size than ε₂ in both, and no such range is 0.05 eV wide. Within that stretch it comes nearest at 1.68 eV, where ε is 3.7 + 13i across c and −17 + 33i along c."]}, "run_times": {"this_property": ["r²SCAN single point with independent-particle optics (10 atoms, 256 k-points, 128-point k-mesh for the optics, 187 bands, k·p interpolation between the k-points): 2.4 min on 4 vCPUs (AMD EPYC)."]}}